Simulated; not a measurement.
{"formula": "Ba3Sr4In", "space_group": "P4/mmm", "property": "magnetic ground state among collinear orders", "method": {"name": "r²SCAN", "program": "dft", "known_error": "On metals with no moment on V to Ni or in an f shell in our tests, it told rightly whether a magnet has a net moment or is an antiferromagnet in 4 of 7, gave moments to 7 of 18 that have no magnetic order, and made weak magnets' moments several times too large. Its competing phases and elements may have used any of our builds. Put on one zero, their energies agreed within 0.13 meV per atom in nine of ten, but about one magnetic run in fifty ended in another state."}, "notes": ["The moments are spins alone, and a site's is that within a sphere whose radius is about 0.4 of its atom's shortest bond.", "A label such as Ba2 counts that element's sites, in the structure's order."], "caution": "Some of these results are doubtful; see the notes after them.", "values": {"magnetic_order": "antiferromagnetic", "kind_of_order_is_decided_in_this_method": true, "net_moment_μB_per_formula_unit": 0.0, "site_moments_μB": {"Ba2": [0.04, -0.04], "In": [0.15, -0.15]}}, "structure": {"cell": {"a": 4.133, "c": 25.31}, "sites": [["Ba", "1a", 0, 0, 0], ["Ba", "2g", 0, 0, 0.2786], ["Sr", "2h", 0.5, 0.5, 0.1395], ["Sr", "2h", 0.5, 0.5, 0.4216], ["In", "1b", 0, 0, 0.5]], "relaxed_in": "r²SCAN", "starting_structure": "a calculated one from the Alexandria database"}, "ground_state": {"method": "r²SCAN", "program": "dft", "energy_above_hull_meV_per_atom": 29}, "notes_on_the_results": {"notes": ["By their coarse meshes of k-points, the list's energies can be several meV off.", "Only some starts reach its moments, and DFT often gives such a metal moments that the real one lacks, so this one's may not be real.", "This is the lowest state found from seven collinear starts. The list's distances and energies, per In, are from rougher runs with fewer k-points, on the structure relaxed from parallel spins. With the two compared states relaxed and with the full k-points, this state lies 86 meV per In below the state with weak moments."]}}